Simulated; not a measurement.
{"formula": "Sc7Ir2S2", "space_group": "Imm2", "property": "orbital make-up of the electronic states", "method": {"name": "r²SCAN, with Löwdin's projections of the states", "program": "our DFT code", "known_error": "In our tests on 61 crystals, our DFT code and VASP agreed within 0.05 eV on a centre and 1 point on a share nine times in ten, but another choice of orbitals often changes a share by 10 to 60% of itself, and typically moves a centre by 0.1 eV, or by 0.3 for an early metal's d and 0.7 for a metal's p."}, "notes": ["Our DFT code projects the states on free atoms' orbitals, made orthogonal by Löwdin's method, and our own script averages over energy, so counts and shares are approximate.", "A shell's centre is the mean energy of the middle 80% of its filled states, over all its element's atoms, and its marks are the means around their 10% and 90% points. Its count includes its share of the bonds, so a formally empty shell has one too.", "Energies are from the Fermi level, and states are counted down to −12 eV, or −17 for Sc 3d and S 3p. A shell may have gaps between its marks, so its centre is a mean and needn't be a level. Weight in a distant band can pull a mark far out, and the centre too.", "Densities of states are of both spins, and are converged to about 5%, except beside narrow peaks and in dips. Those at the Fermi level are averaged over about 0.1 eV, so beside a steep edge they take in its tail.", "The rest of the states lies in shells that aren't named, such as most elements' outer s, or in no orbital, as between the atoms. Most metals' empty p shells aren't projected on, so their neighbours' counts and shares take in part of that weight.", "The d shell of Sc is wide enough to take in part of the neighbours' states, so its weight in the filled states and at the Fermi level can be too high.", "These states are calculated without spin–orbit coupling, which would split Ir 5d."], "structure": {"cell": {"a": 3.656, "b": 13.747, "c": 8.47}, "sites": [["Sc", "2a", 0, 0, 0], ["Sc", "4d", 0, 0.1199, 0.4088], ["Sc", "4d", 0, 0.3191, 0.6302], ["Sc", "4d", 0, 0.3653, 0.2502], ["Ir", "4d", 0, 0.2368, 0.9317], ["S", "2a", 0, 0, 0.655], ["S", "2b", 0, 0.5, 0.7517]], "relaxed_in": "r²SCAN", "starting_structure": "a calculated one, made by putting other elements into a structure from the Materials Project or the Crystallography Open Database and relaxing it with the learned potential PET-OMat"}, "values": {"filled_shells": {"Sc 3d": {"electrons_per_atom": 1.8, "centre_eV": -2.09, "lower_mark_eV": -5.1, "upper_mark_eV": -0.3}, "Ir 5d": {"electrons_per_atom": 8.1, "centre_eV": -3.03, "lower_mark_eV": -3.7, "upper_mark_eV": -2.3}, "S 3p": {"electrons_per_atom": 4.8, "centre_eV": -5.14, "lower_mark_eV": -6.1, "upper_mark_eV": -3.5}}, "states_at_the_fermi_level_per_eV_per_atom": 0.51, "mean_states_per_eV_per_atom_in_ranges_from_the_fermi_level": {"−1.5 to 0 eV": 0.61, "−0.3 to 0 eV": 0.47, "0 to 0.3 eV": 0.61, "0 to 1.5 eV": 0.9}, "shares_at_the_fermi_level_percent": {"Sc 3d": 79, "Ir 5d": 6, "S 3p": 1, "the rest": 15}, "states_at_the_fermi_level_per_eV_per_atom_of_its_element": {"Sc 3d": 0.63, "Ir 5d": 0.15, "S 3p": 0.017}}, "ground_state": {"method": "r²SCAN", "program": "our DFT code", "energy_above_hull_meV_per_atom": 34, "magnetic_order": "none"}, "notes_on_the_results": {"notes": ["Within 1.5 eV of the Fermi level the density of states, per eV and atom and averaged over about 0.1 eV, is highest (1.17) at +0.85 eV. Within 1.5 eV of the Fermi level it is lowest (0.22) at the lower end of that range."]}, "run_times": {"this_property": ["Our DFT code, r²SCAN single point with density of states (11 atoms, 11×11×11 k-mesh, 20×20×20 k-mesh for the density of states): 3.1 min on 16 vCPUs (AMD EPYC)."]}}